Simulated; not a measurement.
{"formula": "Ca2Fe2Ge2N", "space_group": "C2/m", "property": "relaxed structure and formation energy", "method": {"name": "r²SCAN", "program": "dft", "known_error": "On magnetic metals in our tests, it missed measured formation enthalpies by 0.08 eV per atom and volumes by 2% on average. Its competing phases and elements may have used any of our builds. Put on one zero, their energies agreed within 0.13 meV per atom in nine of ten, but about one magnetic run in fifty ended in another state."}, "notes": ["A learned potential took the relaxation's first steps, and DFT finished it. No distortion of lower symmetry was looked for, except any that an order of spins or orbitals brings, so the crystal may be unstable against one.", "The hull is built from a list of measured and predicted phases of these elements, in the same method. Most of those were relaxed by a learned potential and then loosely by DFT, which in a few left the potential's cell as it was.", "In our tests the cohesive energies of 22 transition metals missed by 0.4 eV per atom on average, and a compound carries its elements' errors in proportion.", "The states at the Fermi level are averaged over about 0.1 eV.", "Our list of phases has no other structure of this formula, so none was compared.", "A non-collinear magnetic order, of which none was calculated, may be lower.", "r²SCAN can give a metal moments that are too large, or that the real one lacks, and can choose the wrong order."], "caution": "Some of these results are doubtful; see the notes after them.", "values": {"formation_energy_eV_per_atom": -0.59, "energy_above_hull_meV_per_atom": 0, "cohesive_energy_eV_per_atom": 4.31, "band_gap_eV": 0.0, "states_at_fermi_level_per_eV_per_atom": 0.37, "unenhanced_sommerfeld_coefficient_mJ_per_K2_per_mol_of_atoms": 0.87, "density_g_per_cm3": 4.91, "volume_Å3_per_atom": 16.95, "magnetic_order": "antiferromagnetic", "kind_of_order_is_decided_in_this_method": true, "net_moment_μB_per_formula_unit": 0.0, "dimensions_of_bonding": 3, "is_polar": false, "nearest_neighbours_Å": {"Fe–N": 1.81, "Fe–Ge": 2.43, "Ca–N": 2.59}, "neighbours": {"Ca": "2 N at 2.59 Å (100° apart), 5 Ge (1 at 3.04, 2 at 3.12 and 2 at 3.13 Å) and 5 Fe (2 at 3.05, 2 at 3.27 and 1 at 3.31 Å) [1 more Ge at 3.73 Å]", "Fe": "1 N at 1.81 Å, 3 Ge (2 at 2.43 and 1 at 2.45 Å), 2 Fe at 2.91 Å and 5 Ca (2 at 3.05, 2 at 3.27 and 1 at 3.31 Å)", "Ge": "3 Fe (2 at 2.43 and 1 at 2.45 Å), 1 Ge at 2.67 Å and 5 Ca (1 at 3.04, 2 at 3.12 and 2 at 3.13 Å) [1 more Ca at 3.73 Å]", "N": "2 Fe at 1.81 Å (180° apart) and 4 Ca at 2.59 Å [NFe₂Ca₄ octahedron, angles 80 to 100°]"}, "shortest_distances_of_other_pairs_Å": {"Ca–Ca": 3.33}, "lowest_mixture_of_other_formulas": [{"formula": "Ca2GeN2", "space_group": "P4_2/mbc", "share_of_atoms": 0.357, "formation_energy_eV_per_atom": -0.97, "structure_is_from": "the Materials Project"}, {"formula": "CaGe", "space_group": "Cmcm", "share_of_atoms": 0.286, "formation_energy_eV_per_atom": -0.757, "structure_is_from": "the Materials Project"}, {"formula": "Fe3Ge", "space_group": "Pm-3m", "share_of_atoms": 0.238, "formation_energy_eV_per_atom": -0.075, "structure_is_from": "the Materials Project"}, {"formula": "Fe9Ge", "space_group": "C2/m", "share_of_atoms": 0.119, "formation_energy_eV_per_atom": -0.05, "structure_is_by_analogy": true}], "energy_above_that_mixture_meV_per_atom": -3}, "structure": {"cell": {"a": 10.915, "b": 3.965, "c": 7.043, "beta": 128.89}, "sites": [["Ca", "4i", 0.4386, 0, 0.7156], ["Fe", "4i", 0.1939, 0, 0.0811], ["Ge", "4i", 0.1522, 0, 0.696], ["N", "2a", 0, 0, 0]], "relaxed_in": "r²SCAN", "before_relaxation": {"source": "a calculated one, made by putting other elements into a structure from the Materials Project or the Crystallography Open Database and relaxing it with the learned potential PET-OMat", "space_group": "C2/m", "cell": {"a": 10.761, "b": 3.988, "c": 6.976, "beta": 128.86}, "sites": [["Ca", "4i", 0.4404, 0, 0.7101], ["Fe", "4i", 0.189, 0, 0.0821], ["Ge", "4i", 0.1645, 0, 0.7184], ["N", "2a", 0, 0, 0]]}}, "notes_on_the_results": {"notes": ["The formation energy is relative to fcc Ca, ferromagnetic bcc Fe, diamond Ge and N₂ molecules.", "The relaxed crystal is itself among the listed phases, one from Alexandria.", "In its magnetic order, a distortion strains the crystal by up to 0.5% and shifts atoms by up to 0.01 Å, which is averaged out in the structure that is given."]}, "run_times": {"relaxation_and_ground_state": ["r²SCAN single point, 16 runs (7 atoms): from 7 s (288 k-points, light settings) to 24 s (756 k-points) on 4 vCPUs (AMD EPYC), summing to 3.8 min.", "r²SCAN single point, 25 runs: from 8 s (14 atoms, 144 k-points, spin-polarised, light settings) to 76 s (14 atoms, 480 k-points, spin-polarised) on 16 vCPUs (AMD EPYC), summing to 7.8 min.", "r²SCAN relaxation, 11 runs (spin-polarised): from 12 s (7 atoms, 300 k-points, 3 steps) to 61 s (14 atoms, 200 k-points, 8 steps) on 16 vCPUs (AMD EPYC), summing to 5.7 min.", "r²SCAN single point with band energies (14 atoms, 480 k-points, bands at 524 k-points, spin-polarised): 1.8 min on 16 vCPUs (AMD EPYC).", "Together these used 4.3 vCPU-hours."]}}